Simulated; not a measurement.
{"formula": "CuBS2", "space_group": "P2_1", "property": "orbital make-up of the electronic states", "method": {"name": "r²SCAN, with Löwdin's projections of the states", "program": "our DFT code", "known_error": "In our tests on 61 crystals, our DFT code and VASP agreed within 0.05 eV on a centre and 1 point on a share nine times in ten, but another choice of orbitals often changes a share by 10 to 60% of itself, and typically moves a centre by 0.1 eV, or by 0.3 for an early metal's d and 0.7 for a metal's p."}, "notes": ["Our DFT code projects the states on free atoms' orbitals, made orthogonal by Löwdin's method, and our own script averages over energy, so counts and shares are approximate.", "A shell's centre is the mean energy of the middle 80% of its filled states, over all its element's atoms, and its marks are the means around their 10% and 90% points. Its count includes its share of the bonds, so a formally empty shell has one too.", "Energies are from the valence-band top, and states are counted down to −12 eV, or −17 for B 2p and S 3p. A shell may have gaps between its marks, so its centre is a mean and needn't be a level. Weight in a distant band can pull a mark far out, and the centre too.", "The shares of the highest filled and the lowest empty state are means over any states that are degenerate with them. Those within 0.3 eV can differ, since a flatter band nearby can outweigh that state.", "The rest of the states lies in shells that aren't named, such as most elements' outer s, or in no orbital, as between the atoms. Most metals' empty p shells aren't projected on, so their neighbours' counts and shares take in part of that weight.", "The remaining notes are on the crystal's structure and ground state.", "r²SCAN puts Cu's and Ag's filled d levels too high, so such a compound's gap is typically 0.6 to 1.1 eV too narrow, and can close."], "caution": "The crystal's structure or ground state is in some doubt; see the notes after the results.", "structure": {"cell": {"a": 3.927, "b": 4.74, "c": 6.786, "beta": 91.99}, "sites": [["Cu", "2a", 0.2232, 0, 0.1465], ["B", "2a", 0.0788, 0.1446, 0.63], ["S", "2a", 0.1968, 0.3287, 0.3977], ["S", "2a", 0.2686, 0.2554, 0.8613]], "relaxed_in": "r²SCAN", "starting_structure": "a calculated one from the Alexandria database"}, "values": {"filled_shells": {"Cu 3d": {"electrons_per_atom": 9.7, "centre_eV": -2.01, "lower_mark_eV": -3.9, "upper_mark_eV": -0.8}, "B 2p": {"electrons_per_atom": 2.3, "centre_eV": null, "lower_mark_eV": null, "upper_mark_eV": -1.8}, "S 3p": {"electrons_per_atom": 4.5, "centre_eV": -4.25, "lower_mark_eV": -7.5, "upper_mark_eV": -0.9}}, "shares_within_0.3_eV_of_the_valence_band_top_percent": {"S 3p": 46, "Cu 3d": 45, "B 2p": 5, "the rest": 4}, "shares_within_0.3_eV_of_the_conduction_band_bottom_percent": {"B 2p": 45, "S 3p": 27, "Cu 3d": 12, "the rest": 16}, "shares_of_the_highest_filled_state_percent": {"S 3p": 49, "Cu 3d": 44, "B 2p": 3, "the rest": 4}, "shares_of_the_lowest_empty_state_percent": {"B 2p": 45, "S 3p": 25, "Cu 3d": 12, "the rest": 18}}, "ground_state": {"method": "r²SCAN", "program": "our DFT code", "energy_above_hull_meV_per_atom": 68, "magnetic_order": "none"}, "notes_on_the_results": {"notes": ["Part of B 2p lies far down, among the s bands, which pull its lower mark down to −14.3 eV, and can pull its centre too, which comes out at −7.09 eV, so neither is given as a value.", "The remaining notes are on the crystal's structure and ground state.", "The crystal lies 68 meV per atom above another structure of this formula, one from the Materials Project in space group I-42d."]}, "run_times": {"this_property": ["Our DFT code, r²SCAN single point with density of states (8 atoms, 168 k-points, 1,344-point k-mesh for the density of states): 20 s on 16 vCPUs (AMD EPYC)."]}}